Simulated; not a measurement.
{"step": "Al(C2H5)3Cl* + Ir(CO)3* → Al(C2H5)2Cl* + Ir(C2H5)(CO)3*", "face": "IrAl(110)", "about": "Part of a network of reactions for the thermal atomic layer deposition of IrAl on itself. The slab was cut from the crystal at rev-vdW-DF2's lattice (a = 3.006 Å), and is 6.5 Å thick, with its lowest 50% of atoms held and Al and Ir outermost. In rev-vdW-DF2 it had the lowest surface energy, by only 1 to 3%, of 8 endings of 5 low-index faces that aren't polar, each in its smallest cell, at chemical potentials midway between those of the film's equilibria with its two neighbouring solids. In rev-vdW-DF2's tests of this slab with Cl, CO and an adatom, a finer k-mesh than the energies' moved an energy of adsorption by up to 0.04 eV (2.2%), a wider cell (where the site was the same) by 0.02 eV (1.0%), and more held layers by 0.08 eV (4.1%), where the percentages are of those energies' mean size.", "method": "Plane-wave PAW DFT in our DFT code. rev-vdW-DF2 made the structures and vibrations, from starts that learned potentials proposed, and r²SCAN+rVV10, optB88-vdW and RPBE are single points on those structures. optB88-vdW is close kin to rev-vdW-DF2, so their agreement shows little, and RPBE has no dispersion, so it binds large fragments too weakly. A star marks what is adsorbed. Each fragment is alone in its cell on a clean face, where a film that grows is crowded and rough. Energies are electronic, with no zero-point energy unless they say so. The slab is Al32Ir32, with its lowest 32 atoms held, in a cell of 1.02 nm² by 27.5 Å, with a dipole correction. Its k-mesh is 2×2 shifted for structures and 3×3 for energies, which are extrapolated from a Gaussian smearing of 0.2 eV. Each energy had a search for lower electronic states. rev-vdW-DF2's also tested for a magnet, and the other methods have spin only where it found one. Reactants and products are each at their lowest found, and apart, from runs that aren't among those timed here.", "search": "The learned potential PET-MAD began 36 scans and 80 guesses with the bonds half made, and refined the lowest, which it also tried at 24 other places. Another learned potential climbed from 32 copies of the lowest tops.", "known_errors": ["Against 9 binding energies of H, O and small molecules on Ru, Rh and Ir, derived from measurements, the mean absolute error was 0.33 eV (29% of the mean size) in rev-vdW-DF2, 0.49 (43%) in r²SCAN+rVV10, 0.33 (29%) in optB88-vdW and 0.29 (25%) in RPBE. In rev-vdW-DF2, all of them were too strong. RPBE's error is mostly that of NH₃ and two alkanes, which it binds too weakly or not at all. In rev-vdW-DF2, 7 differences between them of over 0.2 eV (0.61 on average) were 25% off, and 100% had the right sign. So rev-vdW-DF2 missed our pass mark (0.2 eV and 25%, with differences under 50% off and 85% right in sign). Trends between faces are barely tested. No measured case had a halogen, a precursor or a large ligand, or was on Mo or a compound.", "In all 26 whole reactions that were checked against tabulated enthalpies (of metal halides, carbonyls and RuO₄), all four methods put the way from the gaseous precursor to the film too far uphill, by a mean 1.6 to 1.9 eV a molecule (47% to 57% of the mean size). Their spread doesn't show this error, and how it's shared among the steps is unknown.", "A random 162 steps were searched again on PET-MAD alone, about three times as hard and from another seed. In rev-vdW-DF2 its top was over 0.1 eV lower (about 14% of a typical barrier) in 24, and that much higher in 11. Only 10 of the lower ones were converged saddles that lead to the products, and those were at most 0.5 eV lower.", "As a test of the program alone, VASP made r²SCAN+rVV10 single points on the same structures for 1099 steps of smaller fragments without spin. Its barriers differed from our DFT code's by a mean 0.004 eV (0.6% of their mean size), and by at most 0.03."], "outcome": "Its barrier is unknown, which doesn't show that the step is slow. DFT converged no saddle on the lowest proposed path, and gave no sound estimate of its top.", "reaction_energy_eV": {"rev-vdW-DF2": -0.75, "r²SCAN+rVV10": -0.77, "optB88-vdW": -0.82, "RPBE": -1.02, "range": "0.27 eV, 32% of their mean size (0.07 eV without RPBE)", "signs": "agree"}, "doubts": ["Some of these results are doubtful; see the notes after them."], "notes_on_the_results": {"doubts": ["Al(C2H5)3Cl* is 0.22 eV higher in rev-vdW-DF2 in the lowest pose found with no bond past the usual limit."]}, "run_times": ["a search for a fragment's poses with the learned potential PET-MAD (135 atoms): 1,540 s on 16 vCPUs (AMD EPYC).", "a search for a step's saddles with the learned potential PET-MAD (142 atoms): 5,429 s on 16 vCPUs (Intel Xeon).", "rev-vdW-DF2 search for a saddle and its ends in our DFT code, with the learned potential PET-MAD choosing the steps, 2 runs (142 atoms): 10,861 to 19,969 s each on 16 vCPUs (Intel Xeon).", "rev-vdW-DF2 relaxation of a slab in our DFT code (112 atoms): 81 s on 16 vCPUs (AMD EPYC).", "rev-vdW-DF2 single point on a slab in our DFT code, with a search for lower electronic states, 2 runs (112 atoms): 57 to 543 s each on 16 vCPUs (AMD EPYC).", "r²SCAN+rVV10 single point on a slab in our DFT code, with a search for lower electronic states (112 atoms): 245 s on 16 vCPUs (AMD EPYC).", "optB88-vdW single point on a slab in our DFT code, with a search for lower electronic states (112 atoms): 75 s on 16 vCPUs (AMD EPYC).", "RPBE single point on a slab in our DFT code, with a search for lower electronic states (112 atoms): 50 s on 16 vCPUs (AMD EPYC).", "searches for saddles and their ends with a learned potential, and not DFT (142 atoms): 45 s on one shared H100.", "rev-vdW-DF2 relaxation of a held top in our DFT code, with the learned potential PET-MAD choosing the steps (142 atoms): 420 s on 16 vCPUs (AMD EPYC)."]}